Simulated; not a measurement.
{"formula": "Sr2GdNbO6", "space_group": "P2_1/c", "property": "electric field gradients and quadrupole couplings", "method": {"name": "r²SCAN", "program": "dft", "known_error": "In our tests on 74 crystals, none a known magnet or with a U, 83 quadrupole couplings lay typically 10% from the measured ones, but small ones can be far off, and in four salts with nearly degenerate d orbitals Fe's Mössbauer splittings were mostly 1.6 to 3 times too large."}, "notes": ["The gradients are for atoms at rest. Vzz is the tensor's principal value of largest size. A coupling is the size of eQVzz/h, for the isotope's tabulated quadrupole moment Q (Stone, IAEA, INDC(NDS)-0833, 2021). A site's number counts its element's sites in the structure's order.", "Spin–orbit coupling is left out, which can move the gradients at and beside Gd. In our tests it moved some heavy elements' by next to nothing, and Bi's in Bi₂Se₃ by over half.", "The gradient at Gd is less sure than the known error says: in our tests on three metals, Gd's was 0.4 to 1.6 times the measured one.", "The gradients are those of the magnetic state, whose order, uneven filling of the orbitals or slight distortion can give a site a gradient or an asymmetry that the structure's symmetry forbids. Where it makes a site's atoms differ, the largest is given. An NQR line leaves out the hyperfine field of that order, which would split it.", "The remaining notes are on the crystal's structure and ground state.", "In a wide-gap oxide of Ti, V, Nb, Ta, Mo or W, the gap in r²SCAN is typically 0 to 15% below the measured edge of absorption, by our tests.", "r²SCAN can choose the wrong magnetic order, or give one to a crystal that really has none."], "caution": "The crystal's structure or ground state is in some doubt; see the notes after the results.", "structure": {"cell": {"a": 5.83, "b": 5.935, "c": 10.116, "beta": 124.95}, "sites": [["Sr", "4e", 0.2592, 0.0407, 0.7494], ["Gd", "2a", 0, 0, 0], ["Nb", "2d", 0.5, 0, 0.5], ["O", "4e", 0.1809, 0.0283, 0.2678], ["O", "4e", 0.2696, 0.6927, 0.0438], ["O", "4e", 0.3593, 0.2255, 0.0488]], "relaxed_in": "r²SCAN", "starting_structure": "a calculated one from the Open Quantum Materials Database"}, "values": {"sites": {"Sr": {"Vzz_1e21_V_per_m2": -4.84, "asymmetry": 0.13, "isotope": "87Sr", "quadrupole_coupling_size_MHz": 35.7, "highest_NQR_line_MHz": 5.94}, "Gd": {"Vzz_1e21_V_per_m2": 3.53, "asymmetry": 0.24, "isotope": "155Gd", "quadrupole_coupling_size_MHz": 108, "highest_NQR_line_MHz": 54.7}, "Nb": {"Vzz_1e21_V_per_m2": 1.53, "asymmetry": 0.73, "Vzz_axis": "at 65° to its shortest bond (to O)", "isotope": "93Nb", "quadrupole_coupling_size_MHz": 11.9, "highest_NQR_line_MHz": 1.89}, "O1": {"Vzz_1e21_V_per_m2": -0.67, "asymmetry": 0.73, "isotope": "17O", "quadrupole_coupling_size_MHz": 0.416, "highest_NQR_line_MHz": 0.115}, "O2": {"Vzz_1e21_V_per_m2": 1.2, "asymmetry": 0.55, "isotope": "17O", "quadrupole_coupling_size_MHz": 0.742, "highest_NQR_line_MHz": 0.211}, "O3": {"Vzz_1e21_V_per_m2": 1.13, "asymmetry": 0.72, "isotope": "17O", "quadrupole_coupling_size_MHz": 0.699, "highest_NQR_line_MHz": 0.194}}}, "ground_state": {"method": "r²SCAN", "program": "dft", "energy_above_hull_meV_per_atom": 0, "magnetic_order": "ferromagnetic", "kind_of_order_is_decided_in_this_method": false}, "notes_on_the_results": {"notes": ["By Löwdin's projections, Nb's d orbitals hold 3.03 electrons, and dxy + dx²−y² − (dxz + dyz)/2 − dz² is +0.01, with z along the axis of Vzz. These counts move charge from anions to cations, so they compare only between sites with like neighbours, and to about 0.03 electron. A positive imbalance makes Vzz more positive, but uneven p orbitals, which aren't counted, often outweigh it.", "The remaining notes are on the crystal's structure and ground state.", "Learned potentials relaxed some other structures of this formula and put them higher, and DFT didn't calculate them, so one may still be lower.", "The magnetic order is undecided, since the lowest states are too close to rank with confidence.", "The gap depends on the order: in r²SCAN and on the same k-points, another state, with opposed spins and no net moment, has a gap that is 0.17 eV wider."]}, "run_times": {"this_property": ["r²SCAN single point with electric field gradients (20 atoms, 160 k-points, spin-polarised): 47 s on 16 vCPUs (AMD EPYC).", "r²SCAN single point (20 atoms, 160 k-points, spin-polarised): 52 s on 16 vCPUs (AMD EPYC).", "Together these used 26 vCPU-minutes."]}}